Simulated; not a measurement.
{"formula": "MgMn4O8", "space_group": "P-1", "property": "band gap", "method": {"name": "HSE06, without phonons or spin–orbit coupling", "program": "dft", "known_error": "In our tests on 44 magnetic insulators of 3d metals, HSE06 missed the measured gap, mostly an edge of absorption, by 0.7 eV on average, and was usually too wide."}, "notes": ["HSE06's band edges were sought on its k-mesh, at points where the ground state's bands lie at or near their edges, and where its own levels pointed to a narrower gap. So a place that symmetry doesn't fix is usually taken from those bands, and is only rough.", "Excitations within a partly filled d shell can absorb light far below this gap.", "Coordinates of k are in the reciprocal axes of the conventional cell.", "The remaining notes are on the crystal's structure and ground state.", "r²SCAN+U can choose the wrong magnetic order, or give one to a crystal that really has none."], "structure": {"cell": {"a": 5.192, "b": 5.695, "c": 5.841, "alpha": 62.68, "beta": 89.77, "gamma": 72.24}, "sites": [["Mg", "1a", 0, 0, 0], ["Mn", "2i", 0.4594, 0.5152, 0.7424], ["Mn", "2i", 0.4973, 0.0014, 0.7452], ["O", "2i", 0.2804, 0.7692, 0.862], ["O", "2i", 0.2852, 0.2192, 0.9035], ["O", "2i", 0.2946, 0.7578, 0.3354], ["O", "2i", 0.3175, 0.2318, 0.3935]], "relaxed_in": "r²SCAN+U (U = 1.7 eV on Mn)", "starting_structure": "a calculated one from the Materials Project"}, "values": {"band_gap_eV": 2.52, "gap_type": "indirect", "valence_top_at": "zone-boundary point k = (0.5, 0.5, 0.5)", "conduction_bottom_at": "zone-boundary point k = (0, 0.5, 0)", "least_direct_gap_eV": 2.68, "least_direct_gap_at": "near k = (0.25, 0.48, 0.47)", "sizes_of_the_largest_moments_within_atomic_spheres_μB": {"Mn": 3.3}}, "ground_state": {"method": "r²SCAN+U", "program": "dft", "energy_above_hull_meV_per_atom": 53, "band_gap_eV": 1.29, "magnetic_order": "antiferromagnetic"}, "run_times": {"this_property": ["HSE06 single point with band energies (13 atoms, 48 k-points, bands at 5 k-points, spin-polarised): 47 s on 16 vCPUs (AMD EPYC)."]}}